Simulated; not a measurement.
{"formula": "Ba6BiS2I3", "space_group": "C2/m", "property": "relaxed structure and formation energy", "method": {"name": "r²SCAN+rVV10", "program": "dft"}, "notes": ["A learned potential took the relaxation's first steps, and DFT finished it. No distortion of lower symmetry was looked for, except any that an order of spins or orbitals brings, so the crystal may be unstable against one.", "The values with spin–orbit coupling rest on a further run, with no atom moved. All the others leave it out.", "The hull is built from a list of measured and predicted phases of these elements, in the same method. Most of those were relaxed by a learned potential and then loosely by DFT, which in a few left the potential's cell as it was.", "Without spin–orbit coupling, which lowers free atoms of Tl, Pb, Bi and Po, the cohesive energy is too high.", "The states at the Fermi level are averaged over about 0.1 eV.", "A label such as Ba1 counts that element's sites, in the structure's order.", "Our list of phases has no other structure of this formula, so none was compared."], "values": {"formation_energy_eV_per_atom": -1.885, "energy_above_hull_meV_per_atom": 8, "cohesive_energy_eV_per_atom": 4.09, "band_gap_eV": 0.0, "states_at_fermi_level_per_eV_per_atom": 0.38, "unenhanced_sommerfeld_coefficient_mJ_per_K2_per_mol_of_atoms": 0.91, "density_g_per_cm3": 5.19, "volume_Å3_per_atom": 39.42, "magnetic_order": "none", "formation_energy_with_spin_orbit_eV_per_atom": -1.876, "band_gap_with_spin_orbit_eV": 0.0, "states_at_fermi_level_with_spin_orbit_per_eV_per_atom": 0.39, "dimensions_of_bonding": 3, "is_polar": false, "nearest_neighbours_Å": {"Ba–S": 3.18, "Ba–Bi": 3.37, "Ba–I": 3.48}, "neighbours": {"Ba1": "2 S at 3.18 Å, 1 Bi at 3.37 Å and 3 I (1 at 3.48 and 2 at 3.59 Å)", "Ba2": "2 S at 3.18 and 3.19 Å, 1 Bi at 3.38 Å and 3 I (1 at 3.53, 1 at 3.63 and 1 at 3.64 Å)", "Bi": "6 Ba (2 at 3.37 and 4 at 3.38 Å) [octahedron, angles 84 to 96°]", "S": "6 Ba (4 at 3.18 and 2 at 3.19 Å)", "I1": "6 Ba (2 at 3.48 and 4 at 3.63 Å)", "I2": "6 Ba (2 at 3.53, 2 at 3.59 and 2 at 3.64 Å)"}, "lowest_mixture_of_other_formulas": [{"formula": "Ba3BiI2", "space_group": "Immm", "share_of_atoms": 0.5, "formation_energy_eV_per_atom": -1.604, "structure_is_from": "OQMD"}, {"formula": "Ba2SI", "space_group": "R-3m", "share_of_atoms": 0.333, "formation_energy_eV_per_atom": -2.049, "structure_is_from": "Alexandria"}, {"formula": "BaS", "space_group": "Fm-3m", "share_of_atoms": 0.167, "formation_energy_eV_per_atom": -2.448, "structure_is_from": "the Materials Project"}], "energy_above_that_mixture_meV_per_atom": 8}, "structure": {"cell": {"a": 8.203, "b": 14.218, "c": 8.565, "beta": 108.72}, "sites": [["Ba", "4i", 0.2818, 0, 0.788], ["Ba", "8j", 0.2483, 0.1758, 0.2165], ["Bi", "2a", 0, 0, 0], ["S", "4g", 0, 0.3324, 0], ["I", "2d", 0, 0.5, 0.5], ["I", "4h", 0, 0.1591, 0.5]], "relaxed_in": "r²SCAN+rVV10", "before_relaxation": {"source": "a calculated one from the Alexandria database", "space_group": "C2/m", "cell": {"a": 8.306, "b": 14.373, "c": 8.729, "beta": 108.54}, "sites": [["Ba", "4i", 0.2823, 0, 0.79], ["Ba", "8j", 0.2472, 0.1761, 0.2126], ["Bi", "2a", 0, 0, 0], ["S", "4g", 0, 0.3328, 0], ["I", "2d", 0, 0.5, 0.5], ["I", "4h", 0, 0.1604, 0.5]]}}, "notes_on_the_results": {"notes": ["Through its 2 S and 3 I, each Ba shares edges with 8 Ba, and corners with 9 Ba (Ba–S/I–Ba 87 to 180°). That count leaves out Bi.", "The formation energy is relative to bcc Ba, rhombohedral Bi, orthorhombic S₈ and solid I₂.", "No moments survive from a start with parallel spins."], "on_the_method": {"known_error": "On compounds with a large volume per atom in our tests, it missed measured formation enthalpies by 0.06 eV per atom and volumes by 1.7% on average. Its competing phases and elements may have used any of our builds. Put on one zero, their energies agreed within 0.13 meV per atom in nine of ten, but about one magnetic run in fifty ended in another state."}}, "run_times": {"relaxation_and_ground_state": ["The learned potential PET-MAD, first guess at the structure, which DFT may not use (12 atoms): 13 s on 4 vCPUs (AMD EPYC).", "r²SCAN+rVV10 single point (12 atoms, 3×3×3 k-mesh, spin-polarised): 44 s on 4 vCPUs (Intel Xeon).", "r²SCAN+rVV10 single point, 2 runs (12 atoms, 80 k-points, light settings): 4 s and 7 s (spin-polarised) on 16 vCPUs (AMD EPYC).", "r²SCAN+rVV10 relaxation, 2 runs (12 atoms): 18 s (192 k-points, 2 steps) and 21 s (100 k-points, 6 steps) on 16 vCPUs (Intel Xeon).", "r²SCAN+rVV10 single point with band energies (12 atoms, 96 k-points, bands at 150 k-points): 30 s on 16 vCPUs (Intel Xeon).", "r²SCAN+rVV10 single point with density of states (12 atoms, 36 k-points, 288-point k-mesh for the density of states): 17 s on 16 vCPUs (Intel Xeon).", "r²SCAN+rVV10+SOC single point with density of states (12 atoms, 36 k-points, 288-point k-mesh for the density of states): 63 s on 16 vCPUs (Intel Xeon).", "Together these used 46 vCPU-minutes."]}}